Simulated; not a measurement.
{"formula": "NaCuPO4", "space_group": "P2_1/c", "property": "relaxed structure and formation energy", "method": {"name": "r²SCAN", "program": "dft", "known_error": "On oxides and halides in our tests, it missed measured formation enthalpies by 0.07 eV per atom and volumes by 1% on average. Its competing phases and elements may have used any of our builds. Put on one zero, their energies agreed within 0.13 meV per atom in nine of ten, but about one magnetic run in fifty ended in another state."}, "notes": ["A learned potential took the relaxation's first steps, and DFT finished it. No distortion of lower symmetry was looked for, except any that an order of spins or orbitals brings, so the crystal may be unstable against one.", "The hull is built from a list of measured and predicted phases of these elements, in the same method. Most of those were relaxed by a learned potential and then loosely by DFT, which in a few left the potential's cell as it was.", "In our tests the cohesive energies of 22 transition metals missed by 0.4 eV per atom on average, and a compound carries its elements' errors in proportion.", "A label such as Cu1 counts that element's sites, in the structure's order.", "The formation energy is relative to bcc Na, fcc Cu, black P (measured enthalpies usually start from red P or else from white P, which lies higher) and O₂ molecules.", "r²SCAN can choose the wrong magnetic order, or give one to a crystal that really has none."], "caution": "Some of these results are doubtful; see the notes after them.", "values": {"formation_energy_eV_per_atom": -1.976, "energy_above_hull_meV_per_atom": 0, "cohesive_energy_eV_per_atom": 4.79, "band_gap_eV": 1.15, "gap_is_direct": false, "least_direct_gap_eV": 1.24, "density_g_per_cm3": 3.93, "volume_Å3_per_atom": 10.94, "magnetic_order": "antiferromagnetic", "kind_of_order_is_decided_in_this_method": true, "net_moment_μB_per_formula_unit": 0.0, "dimensions_of_bonding": 3, "is_polar": false, "nearest_neighbours_Å": {"P–O": 1.53, "Cu–O": 1.91, "Na–O": 2.32}, "neighbours": {"Na": "8 O at 2.32 to 2.77 Å [1 more O at 3.28 Å]", "Cu1": "6 O (2 at 1.96, 2 at 1.97 and 2 at 2.43 Å) [CuO₆ octahedron, uneven bonds, angles 86 to 94°]", "Cu2": "4 O (2 at 1.91 and 2 at 1.99 Å) [CuO₄ square]", "P": "4 O (1 at 1.53, 2 at 1.54 and 1 at 1.56 Å)", "O1 and O4": "1 P at 1.53 to 1.54 Å, 1 Cu at 1.96 to 1.97 Å (P–O–Cu 134 to 139°) and 2 Na (1 at 2.32 to 2.34 and 1 at 2.69 to 2.77 Å)", "O2": "1 P at 1.54 Å, 1 Cu at 1.91 Å (P–O–Cu 141°) and 2 Na at 2.35 and 2.52 Å", "O3": "1 P at 1.56 Å, 2 Cu at 1.99 and 2.43 Å and 2 Na at 2.45 and 2.57 Å"}, "shortest_distances_of_other_pairs_Å": {"Na–P": 2.96, "Na–Cu": 3.1, "Cu–Cu": 3.48, "Na–Na": 3.71}, "lowest_mixture_of_other_formulas": [{"formula": "Na6Cu9(PO4)8", "space_group": "P-1", "share_of_atoms": 0.786, "formation_energy_eV_per_atom": -1.911, "structure_is_from": "the Materials Project"}, {"formula": "Na4P2O7", "space_group": "P2_12_12_1", "share_of_atoms": 0.186, "formation_energy_eV_per_atom": -2.422, "structure_is_from": "the Materials Project"}, {"formula": "CuO", "space_group": "C2/c", "share_of_atoms": 0.029, "formation_energy_eV_per_atom": -0.771, "structure_is_from": "the Materials Project"}], "energy_above_that_mixture_meV_per_atom": -3}, "measured": ["Measured at 297 K: a = 5.014 Å, b = 8.851 Å, c = 8.036 Å and β = 120.99° (Kawahara et al., Acta Crystallographica C, 1993; COD 2001497). The relaxed volume is 0.2% larger. In the measured cell, the relaxed fractional coordinates put every atom within 0.06 Å of its measured place.", "Measured: volume 10.92 Å³/atom (297 K, diffraction)."], "structure": {"cell": {"a": 5.01, "b": 8.874, "c": 7.983, "beta": 120.29}, "sites": [["Na", "4e", 0.1527, 0.1429, 0.696], ["Cu", "2a", 0, 0, 0], ["Cu", "2d", 0.5, 0, 0.5], ["P", "4e", 0.3486, 0.6764, 0.3018], ["O", "4e", 0.075, 0.6247, 0.3242], ["O", "4e", 0.2913, 0.6062, 0.1093], ["O", "4e", 0.3427, 0.6484, 0.7842], ["O", "4e", 0.3319, 0.1345, 0.029]], "relaxed_in": "r²SCAN", "before_relaxation": {"source": "a measured one from the Crystallography Open Database", "space_group": "P2_1/c", "cell": {"a": 5.014, "b": 8.851, "c": 8.036, "beta": 120.99}, "sites": [["Na", "4e", 0.1558, 0.1416, 0.6984], ["Cu", "2a", 0, 0, 0], ["Cu", "2d", 0.5, 0, 0.5], ["P", "4e", 0.346, 0.6774, 0.2977], ["O", "4e", 0.0719, 0.6215, 0.3168], ["O", "4e", 0.2912, 0.6091, 0.1049], ["O", "4e", 0.3367, 0.6474, 0.781], ["O", "4e", 0.3384, 0.1342, 0.0373]]}}, "notes_on_the_results": {"notes": ["Through its 8 O, Na shares a face with 1 Cu, edges with 1 Na, 3 Cu and 3 P, and corners with 6 Na, 1 Cu and 2 P. Through its 6 O, Cu1 shares faces with 2 Na, edges with 2 Na, and corners with 2 Na, 2 Cu (Cu–O–Cu 104°) and 6 P. Through its 4 O, Cu2 shares edges with 4 Na, and corners with 2 Cu (Cu–O–Cu 104°) and 4 P. Through its 4 O, P shares edges with 3 Na, and corners with 2 Na and 5 Cu.", "Another structure of this formula, one from the Materials Project in space group P2_12_12_1, lies 6 meV per atom above the crystal.", "The relaxed crystal is itself among the listed phases, one from the Materials Project, and the Materials Project or the COD lists a sample in its space group.", "The band gap is indirect, from Γ to the zone-boundary point k = (0, 0, 0.5). The least direct gap lies at Γ. Here k is in the reciprocal axes of the conventional cell.", "Without a U, the gap in r²SCAN of a compound with moments on an open d shell can be several times too narrow."]}, "run_times": {"relaxation_and_ground_state": ["The learned potential PET-MAD, first guess at the structure, which DFT may not use (28 atoms): 15 s on 4 vCPUs (AMD EPYC).", "r²SCAN single point, 30 runs (spin-polarised): from 9 s (28 atoms, 36 k-points) to 68 s (56 atoms, 72 k-points) on 16 vCPUs (AMD EPYC), summing to 11 min.", "r²SCAN single point (28 atoms, 60 k-points, light settings): 19 s on 4 vCPUs (AMD EPYC).", "r²SCAN relaxation (28 atoms, 60 k-points, spin-polarised, 6 steps): 30 s on 16 vCPUs (AMD EPYC).", "r²SCAN single point with band energies, 3 runs (28 atoms, 144 k-points, spin-polarised): from 45 s (bands at 60 k-points) to 59 s (bands at 141 k-points) on 16 vCPUs (AMD EPYC), summing to 2.5 min.", "Together these used 3.8 vCPU-hours."]}}